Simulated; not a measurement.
{"formula": "CoGeAs", "space_group": "P2_1/c", "property": "magnetic moments under pressure", "method": {"name": "r²SCAN, from cells of slightly less and more volume with the shape and atoms relaxed, at 0 K", "program": "dft", "known_error": "In our tests of r²SCAN on three strongly magnetic metals, the net moment's fall with pressure was within 12% of the measured one in two of them, but three times too small in YFe₂, and in 29 crystals whose d ln m/d ln V was 1 or more, another meta-GGA found no magnetic order in half, and typically differed by a factor of two in the rest."}, "notes": ["The remaining notes are on the crystal's structure and ground state.", "r²SCAN puts the magnetic metals Cr, Fe and Co too low in energy beside many of their compounds, so one that has been made can seem unstable, most of all where that element is among its competing phases.", "r²SCAN can give a metal moments that are too large, or that the real one lacks, and can choose the wrong order."], "caution": "The crystal's structure or ground state is in some doubt; see the notes after the results.", "values": {"log_moment_slope_with_log_volume": 4.2, "hydrostatic_bulk_modulus_GPa": 126}, "structure": {"cell": {"a": 5.633, "b": 5.905, "c": 6.122, "beta": 117.31}, "sites": [["Co", "4e", 0.2435, 0.0084, 0.4976], ["Ge", "4e", 0.3417, 0.6423, 0.6832], ["As", "4e", 0.1602, 0.124, 0.8208]], "relaxed_in": "r²SCAN", "starting_structure": "a calculated one from the Alexandria database"}, "ground_state": {"method": "r²SCAN", "program": "dft", "energy_above_hull_meV_per_atom": 60, "magnetic_order": "antiferromagnetic", "kind_of_order_is_decided_in_this_method": false}, "notes_on_the_results": {"notes": ["With 2% less and more volume (steps of 0.02 in ln V), and the shape and atoms relaxed, in the same magnetic order, the pressure changes by +2.66 and −2.40 GPa, which is a bulk modulus of 126 GPa. Each 1% of volume changes a by 0.51%, b by 0.27% and c by 0.28%, and the angles too.", "The integral of the spin density's size, which is 0.20 μB per atom, changes by −8.50% when squeezed and by +8.31% when stretched, so d ln m/d ln V is 4.20.", "The remaining notes are on the crystal's structure and ground state.", "The magnetic order is undecided, since the lowest states are too close to rank with confidence."]}, "run_times": {"this_property": ["r²SCAN relaxation in a fixed cell, 7 runs (12 atoms, 490 k-points, spin-polarised): from 56 s (2 steps) to 2.4 min (4 steps) on 16 vCPUs, summing to 12 min."]}}